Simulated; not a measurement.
{"formula": "CuTi3Sn2(PO4)6", "space_group": "P1", "property": "refractive index and optical absorption", "method": {"name": "r²SCAN+U by independent particles, moved to HSE06's gap, without excitons, local fields, phonons or spin–orbit coupling", "program": "dft", "known_error": "We have no test on magnets, and in our tests on 54 other crystals with direct gaps over 1.2 eV, it missed the refractive index measured below the gap by 3% on average."}, "notes": ["The onsets share the error of HSE06's gap. In our tests on nine magnetic oxides of copper, HSE06's gap was always wider than the measured one, by 1.4 eV on average.", "Coordinates of k are in the reciprocal axes of the conventional cell.", "The remaining notes are on the crystal's structure and ground state.", "r²SCAN binds monovalent Cu in oxides too weakly against divalent Cu and the metal, by about 0.1 eV for each Cu atom in our test against measurement. So it makes Cu₂O unstable against CuO and Cu, though the real one is stable.", "r²SCAN+U can choose the wrong magnetic order, or give one to a crystal that really has none."], "caution": "Some of these results are doubtful; see the notes after them.", "structure": {"cell": {"a": 8.279, "b": 8.363, "c": 9.074, "alpha": 62.79, "beta": 63.97, "gamma": 60.42}, "sites": [["Cu", "1a", 0, 0, 0], ["Ti", "1a", 0.3263, 0.3005, 0.0733], ["Ti", "1a", 0.5347, 0.5082, 0.4543], ["Ti", "1a", 0.838, 0.8077, 0.5479], ["Sn", "1a", 0.1471, 0.1254, 0.5993], ["Sn", "1a", 0.7112, 0.6622, 0.9657], ["P", "1a", 0.1463, 0.4091, 0.763], ["P", "1a", 0.2154, 0.9039, 0.261], ["P", "1a", 0.4396, 0.6836, 0.7609], ["P", "1a", 0.6423, 0.2023, 0.2604], ["P", "1a", 0.7087, 0.1139, 0.7731], ["P", "1a", 0.9313, 0.6136, 0.2564], ["O", "1a", 0.0504, 0.8819, 0.4339], ["O", "1a", 0.1357, 0.4648, 0.2123], ["O", "1a", 0.1579, 0.413, 0.9239], ["O", "1a", 0.1597, 0.2101, 0.7843], ["O", "1a", 0.1872, 0.8715, 0.1242], ["O", "1a", 0.2164, 0.1052, 0.2095], ["O", "1a", 0.2403, 0.8472, 0.78], ["O", "1a", 0.2942, 0.4721, 0.6008], ["O", "1a", 0.4061, 0.7523, 0.3017], ["O", "1a", 0.4411, 0.5034, 0.9166], ["O", "1a", 0.4959, 0.1885, 0.2109], ["O", "1a", 0.503, 0.6473, 0.5904], ["O", "1a", 0.5291, 0.1318, 0.9249], ["O", "1a", 0.5459, 0.3825, 0.3168], ["O", "1a", 0.5923, 0.7521, 0.746], ["O", "1a", 0.6746, 0.2658, 0.6038], ["O", "1a", 0.6764, 0.0242, 0.4254], ["O", "1a", 0.7825, 0.9133, 0.7492], ["O", "1a", 0.7846, 0.5211, 0.3135], ["O", "1a", 0.8249, 0.2073, 0.1171], ["O", "1a", 0.8743, 0.123, 0.805], ["O", "1a", 0.8893, 0.7946, 0.1067], ["O", "1a", 0.9119, 0.6533, 0.4176], ["O", "1a", 0.9432, 0.5621, 0.7406]], "relaxed_in": "r²SCAN+U (U = 1.4 eV on Ti)", "starting_structure": "a calculated one from the Alexandria database"}, "values": {"refractive_index_at_long_wavelengths": 1.78, "electronic_permittivity": 3.19, "refractive_index_at_589_nm": 1.81, "refractive_index_at_589_nm_by_polarisation": {"at 58° from b": 1.8, "at 33° from b": 1.81, "at 21° from c": 1.83}, "birefringence_at_long_wavelengths": 0.03, "birefringence_at_589_nm": 0.032, "abbe_number": 37, "onset_of_direct_absorption_at_1_per_μm_eV": 3.64, "onset_above_band_gap_eV": 0.01, "onset_of_direct_absorption_at_10_per_μm_eV": 5.21, "direct_absorption_at_589_nm_per_μm": 0, "efficiency_of_an_ideal_solar_cell_0.5_μm_thick_by_direct_absorption_percent": 0.3}, "ground_state": {"method": "r²SCAN+U", "program": "dft", "energy_above_hull_meV_per_atom": 42, "magnetic_order": "ferromagnetic", "kind_of_order_is_decided_in_this_method": false}, "notes_on_the_results": {"notes": ["Every transition is moved up by 2.59 eV, which makes the least direct gap 3.64 eV, as in HSE06. That is also its band gap.", "The transition across r²SCAN+U's least direct gap, at the zone-boundary point k = (0, 0.5, 0.5), is forbidden or nearly so: its Kane energy 2|p|²/m is under 0.01 eV. The first transition at that point whose mean Kane energy is 1 eV or more lies 3.05 eV higher.", "Some polarisation reaches 1 per μm at 3.64 eV, but from 3.76 to 4.40 eV none does, and only at 4.66 eV do they all. The first polarisation lies at 9° from b and the last at 44° from c, 85° apart. In between, the strongest absorption falls back to 0.00 per μm, at 3.91 eV.", "Up to 11 eV, the mean ε₂, smoothed by 0.1 eV, has peaks of 3.2 at 6.9 eV, 3.3 at 8.3 eV, 2.9 at 10.1 eV and 2.8 at 10.5 eV.", "The shift exceeds the gap that it corrects, so the strength of the absorption near the edge is uncertain. Where that absorption is strong, the index is uncertain too, even at long wavelengths. In a magnet one shift for all transitions is crude, and those within an ion's own shell, which colour many such crystals, are missing.", "A weaker band lies below the main absorption, and the onset at 1 per μm may be either's.", "The remaining notes are on the crystal's structure and ground state.", "The crystal's relaxation began in space group R3 with 36 atoms in the primitive cell, and didn't keep that symmetry.", "The magnetic order is undecided, since the lowest states are too close to rank with confidence. The spins lie 8.3 Å or more apart and hardly couple, so they would be paramagnetic at all but the lowest temperatures.", "The crystal has moments on Cu, which has no U, and in our tests on such compounds the gap in r²SCAN+U was typically a third of HSE06's."]}, "run_times": {"this_property": ["HSE06 single point with band energies (36 atoms, 3×3×3 k-mesh, bands at 8 k-points, spin-polarised): 1.7 min on 32 vCPUs (AMD EPYC).", "r²SCAN+U single point with independent-particle optics (36 atoms, 100 k-points, 247 bands, k·p interpolation between the k-points, spin-polarised): 7.1 min on 16 vCPUs (Intel Xeon).", "r²SCAN+U single point with independent-particle optics (36 atoms, 100 k-points, 1 k-point for the optics, 61 empty bands, spin-polarised): 6.1 min on 16 vCPUs (Intel Xeon).", "Together these used 4.4 vCPU-hours."]}}